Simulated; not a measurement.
{"molecule": "AlBr3(thf)", "what": "The cross section and rate for the ionisation of tribromo(tetrahydrofuran)aluminium by electrons, with its polarisability, in the gas", "formula": "C4H8AlBr3O", "ligands": {"thf": "tetrahydrofuran"}, "about": "Each species is calculated as one molecule in vacuum, in its lowest form found. Molecules are chosen to fill series, and some have never been made.", "series": ["The ions of MBr3(thf), in the gas", "The ions of Al(thf)X3, in the gas", "The ions of AlBr3L (L neutral), in the gas"], "method": {"structure": "The lowest form found of the neutral, a singlet, from starts that the learned potential OrbMol-v2 proposed. It was relaxed in ωB97X-D3(BJ), in PySCF.", "cross_section": "The binary-encounter-Bethe (BEB) model of Kim and Rudd (Phys. Rev. A 50, 3954), a formula with no fitted constant, on the binding and kinetic energies of Hartree–Fock orbitals from PySCF 2.15.1. Those are in def2-TZVP. The level with the largest share (94%) of the orbital that ωB97X-D3(BJ)'s ion lacks is moved to ωB97M-V's vertical ionisation energy, as is any that lies above that, and the others keep Hartree–Fock's energies, which are often too deep. The rates depend strongly on those levels, so they're rougher than the peak. It's the total over all the ions that a collision gives, but leaves out excitation followed by autoionisation. Orbitals of like energies are listed together. Atoms beyond Ne have that basis uncontracted, and SBKJC core potentials, after Huo and Kim (Chem. Phys. Lett. 319, 576). Ionisation from those cores is left out.", "on_G₀W₀'s_levels": "The same sum, on ωB97X-D3(BJ)'s orbitals in that basis, with their binding energies from PySCF's G₀W₀ (density-fitted, by analytic continuation), and with no level moved. Each estimates a band of the photoelectron spectrum, without spin–orbit coupling, though beyond about 20 eV a real band often breaks up into satellites. Levels that DFT puts deeper than 40 eV only keep DFT's energies, and are marked so. A level's make-up is Löwdin's, in the free atoms' orbitals.", "dipole_and_polarisability": "ωB97M-V without its VV10 term, in PySCF, with all electrons in x2c-TZVPPall and diffuse functions. The polarisability is the electronic part alone, from the dipole in small static fields."}, "checks_against_measurements": ["On 13 measured peak cross sections of main-group molecules (etchants, CO2 and halides of Si, Ga, Ge and Sn), BEB on Hartree–Fock's levels is off by a mean of 1.54 Å² (20.6%), and it misses the limits that were set beforehand (20% in values, 50% in their differences, and 85% of those with the right sign). Its mean signed error is -9.8%, and its largest is 3.71 Å². Its differences between related molecules are 38% off, and 10 of the 11 that are clearly not zero have the right sign. On those 13, BEB on G₀W₀'s levels is off by 22.7%, and misses the limits too. On 7 more (alcohols, oxides of nitrogen and C2H2), which are too few to judge, the two are off by 12.5% and 20.6%, or 16.1% and 19.5% with a rough value for SiMe4.", "The rates, and the cross sections away from the peak, aren't checked.", "On 240 measured photoelectron bands up to 20 eV, of 50 small closed-shell molecules with no metal (matched in order), G₀W₀ is off by a mean of 0.24 eV (1.6%) and at most 1.0 eV, which passes the limit of 3% that was set beforehand. On 58 measured first bands of closed shells, many with heavy atoms, G₀W₀ is off by a mean of 0.15 eV (1.3%) and at most 0.5 eV, which passes the limit of 3% that was set beforehand. Radicals' aren't checked.", "On 16 measured polarisabilities (of hydrides, halides, three metallocenes and OsO4), ωB97M-V is off by a mean of 0.31 Å³ (3.6%), which passes the limit of 6% that was set beforehand, as do its trends. It had no case like this one, so this counts as unchecked."], "vertical_ionisation_energy_eV": {"ωB97M-V": 9.88, "PBE0-D3(BJ)": 9.39, "r²SCAN-D4": 9.17, "B2GP-PLYP-D3(BJ)": 9.72, "CCSD(T)": 9.98}, "Hartree–Fock_orbitals_[binding_eV,kinetic_eV,electrons]": [[10.5, 18.7, 2, "moved to the ionisation energy"], [10.9, 18.3, 4], [11.3, 17.8, 6], [12.5, 18.5, 4], [13.8, 43.5, 2], [14.2, 29.8, 2], [14.3, 23.5, 2], [14.6, 34.4, 2], [15.0, 34.5, 2], [16.3, 39.3, 2], [17.0, 38.5, 2], [17.6, 27.2, 2], [18.1, 43.0, 2], [20.3, 34.3, 2], [20.9, 36.5, 2], [23.5, 37.5, 2], [23.8, 41.6, 2], [27.4, 13.1, 6], [28.7, 39.7, 2], [30.4, 40.0, 2], [39.8, 67.0, 2], [307.6, 436.0, 8], [562.1, 794.4, 2]], "BEB_cross_section_Å²": {"10 eV": 0.0216, "12 eV": 0.998, "15 eV": 4.2, "20 eV": 9.92, "30 eV": 17.6, "50 eV": 23.7, "70 eV": 24.7, "100 eV": 23.6, "200 eV": 18.3, "500 eV": 10.5, "1000 eV": 6.32}, "its_peak": {"eV": 69, "Å²": 24.7}, "BEB_rate_coefficient_for_Maxwellian_electrons_m³_per_s": {"kT = 2 eV": {"value": 6.3e-16, "with_the_methods'_highest_and_lowest_ionisation_energies": [6.2e-16, 7.3e-16]}, "kT = 3 eV": {"value": 5.4e-15, "with_the_methods'_highest_and_lowest_ionisation_energies": [5.3e-15, 5.8e-15]}, "kT = 5 eV": {"value": 3.5e-14, "with_the_methods'_highest_and_lowest_ionisation_energies": [3.5e-14, 3.7e-14]}, "kT = 10 eV": {"value": 1.8e-13, "with_the_methods'_highest_and_lowest_ionisation_energies": [1.8e-13, 1.8e-13]}}, "on_G₀W₀'s_levels": {"G₀W₀_levels_[binding_eV,kinetic_eV,electrons,make-up]": [[10.0, 18.9, 2, "100% Br 4p"], [10.4, 18.7, 4, "98% Br 4p"], [10.7, 18.4, 6, "94% Br 4p"], [11.8, 27.2, 2, "68% Br 4p"], [11.9, 18.0, 2, "83% Br 4p"], [12.5, 41.3, 2, "34% O 2p, 21% H 1s"], [13.4, 26.8, 2, "53% Br 4p"], [13.5, 30.3, 2, "52% C 2p, 45% H 1s"], [13.7, 33.7, 2, "75% C 2p"], [14.0, 35.1, 2, "71% C 2p, 22% H 1s"], [15.0, 37.9, 2, "43% C 2p, 24% O 2p"], [15.8, 37.1, 2, "46% C 2p, 24% H 1s"], [16.4, 27.7, 2, "66% C 2p, 30% H 1s"], [16.6, 43.8, 2, "38% C 2p, 35% O 2p"], [18.5, 31.8, 2, "54% C 2p, 22% O 2p"], [18.9, 35.5, 2, "36% C 2p, 34% O 2p"], [21.2, 38.9, 2, "32% C 2p, 28% C 2s"], [21.3, 42.7, 2, "34% C 2s, 26% H 1s"], [23.4, 13.5, 6, "85% Br 4s"], [25.3, 40.7, 2, "51% C 2s, 20% H 1s"], [26.5, 41.3, 2, "54% C 2s"], [34.0, 66.8, 2, "60% O 2s"], [281.5, 435.5, 8, "99% C 1s", "DFT's"], [525.6, 793.8, 2, "100% O 1s", "DFT's"]], "BEB_cross_section_Å²": {"12 eV": 1.49, "15 eV": 5.35, "20 eV": 11.7, "30 eV": 20.4, "50 eV": 26.7, "70 eV": 27.5, "100 eV": 26.2, "200 eV": 20.1, "500 eV": 11.5, "1000 eV": 6.88}, "its_peak": {"eV": 66, "Å²": 27.6}, "BEB_rate_coefficient_for_Maxwellian_electrons_m³_per_s": {"kT = 2 eV": 8.2e-16, "kT = 3 eV": 6.7e-15, "kT = 5 eV": 4.2e-14, "kT = 10 eV": 2.1e-13}, "agreement": "Its first level, at 10.01 eV, is 1% above ωB97M-V's vertical ionisation energy without its spin–orbit shift. Its peak is 12% above that on Hartree–Fock's levels, and its rate at kT = 3 eV is 25% above theirs."}, "in_ωB97M-V": {"dipole_moment_D": 7.39, "mean_polarisability_Å³": 20.2}, "atoms_in_ωB97X-D3(BJ)_Å": "Al 0.000 0.000 0.000; Br 1.526 1.315 -1.060; Br -1.786 -0.586 -1.255; Br -0.397 0.558 2.154; C 2.441 -3.225 -0.740; C 3.240 -2.257 0.136; C 2.165 -1.627 1.004; O 0.973 -1.607 0.143; C 1.188 -2.426 -1.058; H 2.973 -3.522 -1.654; H 2.185 -4.138 -0.179; H 4.013 -2.753 0.740; H 3.723 -1.484 -0.483; H 1.905 -2.230 1.887; H 2.376 -0.595 1.311; H 1.330 -1.739 -1.906; H 0.277 -3.018 -1.208", "run_times": ["ωB97X-D3(BJ) relaxations of a neutral species, with its vibrations, and its single points in four functionals and with spin–orbit coupling, and its ions at that structure, its Hartree–Fock orbitals and its dipole in small fields, in PySCF (17 atoms): 1,727 s on 8 vCPUs (AMD EPYC).", "ωB97X-D3(BJ) single points of a neutral and its cation, with the neutral's Hartree–Fock orbitals and G0W0 levels, in PySCF (17 atoms): 582 s on 8 vCPUs (AMD EPYC)."]}